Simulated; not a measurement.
{"material": "amorphous SiO₂/largely crystalline HfO₂ with an oxide layer of 75% Ta and 25% In", "family": "dipole layers between amorphous silica and largely crystalline hafnia", "design": {"dopant": "In", "codopant": "Ta", "share": 75}, "added_cations_1e14_per_cm2": {"In": 1.81, "Ta": 5.44}, "method": "Learned potentials made this structure. NEP89 quenched the two films, and PET-MAD relaxed them, and then, with every mass set to 25 u, melted the middle of the stack at 5000 K, held it at 3200 K for 4.5 ps, cooled it to 1400 K in 9 ps and then to 100 K, and relaxed it. r²SCAN at 500 eV (PAW, Γ point, dipole correction) then relaxed it for up to 12 steps, towards 0.12 eV/Å. Atoms tagged 0 stayed where the potentials put them, and those tagged 2 moved as one body. The undoped stacks' and crystalline oxides' values were calculated beforehand in the DFT code, with the same PAW files. A threshold shift is the vacuum step of a blank, which is the same stack with a layer of HfO₂, less this stack's.", "check_against_measurements": "This method missed its check: for six elements, differences between mean shifts were 0.32 V off, where 0.25 was allowed and predicting no change gives 0.44. That supports a large change's direction, and not its size. The other quantities are unchecked. No measured shift was compared for In.", "limits": "There is no silicon channel, gate metal or fixed charge, and the layer was put at the interface by hand. The potentials have no explicit long-range electrostatics. PET-MAD's energies favour large dipoles more than r²SCAN's do, so it probably exaggerates differences between layers. The slab's free faces can set its gap. The melt's height is fixed by an assumed volume for each oxide, which the added thickness mostly repeats.", "note": "This is one small glass. Its step scatters from glass to glass by 0.6 to 1.2 V, depending on the layer, so only the mean of many is a prediction. A state's shares are as the DFT code divides it among the atoms, and another division would give other shares.", "zero_of_the_shifts": "The blank only adds HfO₂ to HfO₂, which should shift nothing, yet its vacuum step lies 0.26 ± 0.05 V from that of the stack with no layer, for an unknown cause. So the zero of these shifts is unsure by about that much, and those from the blank were mostly more negative than the measured ones. This layer's mean shift is negative from the blank and positive from the stack with no layer, so the calculation doesn't show which way it moves a threshold.", "threshold_shift_of_all_cells_V": {"mean": -0.148, "standard_error": 0.063, "cells": 125, "mean_from_the_stack_with_no_layer": 0.108}, "r2SCAN": {"vacuum_step_hafnia_less_silica_eV": -1.589, "slab_gap_eV": 3.11, "highest_filled_state_shares": {"O": 0.95, "Si": 0.03, "Hf": 0.0, "Ta": 0.01, "In": 0.01}, "lowest_empty_state_shares": {"O": 0.47, "Si": 0.02, "Hf": 0.02, "Ta": 0.16, "In": 0.34}, "threshold_shift_V": 0.323, "largest_force_left_eV_per_angstrom": 0.103, "dopants": {"In": {"effective_coordination_number": 3.86, "oxygen_bond_angstrom": 2.081, "share_of_its_oxygens_on_Si": 0.43, "share_of_its_oxygens_on_Hf": 0.29}, "Ta": {"effective_coordination_number": 5.22, "oxygen_bond_angstrom": 1.95, "share_of_its_oxygens_on_Si": 0.35, "share_of_its_oxygens_on_Hf": 0.46}}, "Si_O_Si_bridges": 42, "oxygens_on_one_Si": 12, "O_O_bonds": 0}, "structure_from_the_learned_potentials": {"cell_angstrom": [10.5, 10.5, 30.0], "elements": "O O Si O O O O O O Si Si O Si Si Si O O O Si O O O Si O O O Si Si O O Si O O O Si O Si O O Si O O O O O Si O Si O Si Si O O Si Si Si O O O O O Si O O O O Si Si O O O O Hf O O Hf Hf O O Hf O O O Hf O O O O O O O O O Hf O O O Hf Hf O O Hf O Hf O O Hf O Hf O Hf O O O Hf O Hf Hf O O O O O Hf Hf O Hf Hf Hf Hf O O O O O O Hf O O O O Hf O O O Ta O Ta O In Ta In O O O O O O Ta O O O O O Ta O O O Ta O", "tags": "01111011100000101111101111100001011011100010001001100011011011101101010121122121111122211211222211222111122221212111122222112112111111221122222211111111111111111111111111", "positions_angstrom": [[4.499, 5.243, 8.253], [2.067, 2.761, 9.887], [5.701, 4.437, 13.035], [5.463, 9.123, 11.835], [7.369, 9.079, 13.822], [5.368, 9.921, 8.083], [4.303, 5.296, 13.172], [7.764, 7.335, 10.892], [9.633, 6.565, 13.906], [0.792, 3.009, 8.904], [7.914, 2.068, 6.629], [8.447, 5.785, 8.763], [2.76, 0.124, 5.889], [0.438, 2.083, 6.119], [9.904, 3.858, 11.225], [2.792, 8.955, 5.476], [0.903, 4.487, 11.441], [6.923, 5.401, 12.921], [5.77, 9.047, 13.429], [8.823, 5.014, 11.138], [9.655, 0.435, 13.189], [0.823, 3.657, 5.734], [4.221, 8.382, 11.035], [5.998, 1.232, 10.059], [7.779, 4.941, 15.51], [4.913, 10.078, 14.307], [3.222, 1.686, 13.056], [3.788, 9.513, 8.277], [1.086, 4.467, 8.185], [6.609, 2.054, 5.624], [2.963, 7.455, 6.306], [4.722, 7.143, 10.148], [4.731, 3.863, 5.999], [5.661, 3.305, 11.848], [4.76, 5.57, 9.8], [4.02, 1.155, 5.47], [2.372, 3.843, 11.078], [7.201, 1.217, 12.302], [0.799, 9.674, 14.928], [8.201, 5.135, 7.306], [9.337, 1.757, 5.876], [6.716, 5.608, 6.737], [9.409, 2.856, 12.402], [8.079, 3.522, 7.333], [2.84, 0.066, 7.508], [6.01, 0.874, 8.499], [6.301, 5.162, 10.102], [5.057, 2.26, 6.157], [9.622, 5.495, 6.535], [8.556, 1.657, 13.071], [5.814, 1.717, 11.583], [3.342, 8.028, 7.783], [1.396, 0.926, 5.429], [5.08, 5.308, 6.724], [10.431, 2.8, 16.339], [3.963, 6.826, 13.556], [7.493, 1.018, 7.82], [8.127, 2.042, 14.583], [2.814, 3.101, 12.434], [1.676, 6.366, 6.323], [3.533, 4.853, 10.592], [0.544, 0.481, 14.006], [9.962, 3.013, 9.824], [4.261, 6.503, 5.926], [1.834, 0.802, 13.103], [5.387, 7.542, 13.905], [0.707, 5.04, 6.673], [7.774, 5.871, 10.234], [0.707, 1.94, 7.701], [3.753, 1.827, 14.572], [5.08, 1.998, 7.77], [3.571, 9.414, 9.94], [9.103, 4.664, 23.032], [5.658, 10.201, 20.829], [3.124, 6.894, 14.954], [3.852, 2.077, 24.138], [7.352, 2.078, 24.14], [2.022, 2.19, 20.328], [5.601, 6.026, 24.513], [2.099, 8.784, 19.331], [2.137, 10.175, 20.916], [5.494, 7.476, 20.254], [0.586, 10.319, 18.828], [9.167, 8.915, 19.205], [0.348, 8.8, 22.756], [9.104, 3.222, 24.562], [3.851, 8.8, 22.753], [3.914, 4.803, 19.052], [9.385, 2.232, 20.198], [3.855, 6.078, 22.554], [9.463, 9.779, 17.01], [7.622, 7.64, 18.665], [7.346, 8.798, 22.755], [9.096, 9.912, 23.039], [7.349, 6.08, 22.554], [9.097, 0.778, 24.512], [2.12, 4.913, 20.856], [0.342, 6.189, 20.448], [5.599, 9.916, 23.042], [7.356, 3.55, 22.746], [2.1, 3.219, 24.556], [0.419, 1.053, 20.502], [5.556, 2.18, 20.765], [5.54, 3.606, 19.29], [9.016, 4.975, 20.836], [0.352, 6.08, 22.553], [5.604, 4.666, 23.031], [5.6, 0.781, 24.519], [0.348, 7.323, 24.142], [9.162, 10.206, 20.839], [3.85, 7.324, 24.142], [3.909, 9.838, 18.985], [9.096, 8.468, 24.567], [5.578, 4.957, 20.959], [8.927, 3.88, 18.984], [2.131, 7.436, 20.817], [7.314, 6.488, 20.546], [0.35, 2.076, 24.136], [2.099, 6.024, 24.509], [3.854, 3.548, 22.744], [2.1, 0.777, 24.509], [0.348, 0.829, 22.553], [9.05, 7.525, 20.755], [7.321, 1.052, 20.397], [7.346, 7.324, 24.143], [9.023, 5.506, 17.577], [2.225, 3.662, 18.868], [2.099, 9.911, 23.037], [5.733, 8.869, 18.713], [3.796, 6.226, 20.436], [1.835, 8.764, 17.158], [3.165, 7.184, 18.505], [3.976, 2.302, 18.77], [7.152, 5.14, 19.067], [3.857, 0.829, 22.555], [2.099, 8.467, 24.565], [3.928, 0.948, 20.357], [0.619, 6.789, 16.298], [7.347, 0.83, 22.556], [0.352, 3.549, 22.742], [5.597, 8.471, 24.571], [2.103, 4.663, 23.031], [9.1, 6.026, 24.511], [5.602, 3.224, 24.557], [5.85, 3.522, 14.382], [2.434, 6.696, 16.723], [4.412, 1.077, 12.129], [0.939, 10.323, 16.76], [5.585, 7.155, 17.385], [7.978, 7.117, 12.896], [7.038, 3.157, 15.763], [7.736, 9.3, 15.954], [0.943, 2.428, 17.561], [2.382, 4.932, 17.078], [0.321, 7.694, 19.032], [7.278, 2.558, 19.01], [7.38, 10.125, 18.94], [8.908, 2.827, 16.969], [4.508, 0.607, 15.864], [3.349, 7.711, 12.296], [8.088, 7.277, 16.01], [0.328, 1.5, 15.344], [6.096, 4.27, 17.154], [0.39, 4.597, 19.106], [9.632, 5.868, 15.615], [5.814, 1.811, 16.433], [2.801, 0.508, 16.639], [5.799, 9.74, 16.735], [7.068, 6.036, 17.225], [0.041, 4.162, 15.471]]}, "structure_after_r2SCAN": {"cell_angstrom": [10.5, 10.5, 30.0], "elements": "O O Si O O O O O O Si Si O Si Si Si O O O Si O O O Si O O O Si Si O O Si O O O Si O Si O O Si O O O O O Si O Si O Si Si O O Si Si Si O O O O O Si O O O O Si Si O O O O Hf O O Hf Hf O O Hf O O O Hf O O O O O O O O O Hf O O O Hf Hf O O Hf O Hf O O Hf O Hf O Hf O O O Hf O Hf Hf O O O O O Hf Hf O Hf Hf Hf Hf O O O O O O Hf O O O O Hf O O O Ta O Ta O In Ta In O O O O O O Ta O O O O O Ta O O O Ta O", "tags": "01111011100000101111101111100001011011100010001001100011011011101101010121122121111122211211222211222111122221212111122222112112111111221122222211111111111111111111111111", "positions_angstrom": [[4.499, 5.243, 8.253], [2.065, 2.749, 9.891], [5.804, 4.396, 13.028], [5.524, 9.101, 11.807], [7.486, 9.016, 13.774], [5.368, 9.921, 8.083], [4.412, 5.262, 13.133], [7.786, 7.315, 10.898], [9.779, 6.451, 13.852], [0.792, 3.009, 8.904], [7.914, 2.068, 6.629], [8.447, 5.785, 8.763], [2.76, 0.124, 5.889], [0.438, 2.083, 6.119], [9.914, 3.831, 11.229], [2.792, 8.955, 5.476], [0.916, 4.436, 11.473], [7.019, 5.371, 12.953], [5.883, 9.011, 13.387], [8.849, 5.002, 11.132], [9.751, 0.384, 13.123], [0.823, 3.657, 5.734], [4.264, 8.373, 11.024], [6.019, 1.219, 10.054], [7.914, 4.836, 15.481], [5.072, 10.059, 14.291], [3.292, 1.665, 13.067], [3.788, 9.513, 8.277], [1.086, 4.467, 8.185], [6.609, 2.054, 5.624], [2.963, 7.455, 6.306], [4.735, 7.131, 10.131], [4.731, 3.863, 5.999], [5.76, 3.268, 11.842], [4.765, 5.556, 9.802], [4.02, 1.155, 5.47], [2.39, 3.812, 11.09], [7.253, 1.133, 12.285], [0.879, 9.56, 14.84], [8.201, 5.135, 7.306], [9.337, 1.757, 5.876], [6.716, 5.608, 6.737], [9.4, 2.821, 12.39], [8.079, 3.522, 7.333], [2.84, 0.066, 7.508], [6.01, 0.874, 8.499], [6.307, 5.15, 10.117], [5.057, 2.26, 6.157], [9.622, 5.495, 6.535], [8.616, 1.57, 13.042], [5.874, 1.678, 11.584], [3.342, 8.028, 7.783], [1.396, 0.926, 5.429], [5.08, 5.308, 6.724], [10.554, 2.699, 16.297], [4.071, 6.789, 13.521], [7.493, 1.018, 7.82], [8.203, 1.89, 14.572], [2.872, 3.079, 12.441], [1.676, 6.366, 6.323], [3.541, 4.832, 10.595], [0.626, 0.399, 13.965], [9.961, 3.01, 9.817], [4.261, 6.503, 5.926], [1.92, 0.762, 13.089], [5.483, 7.518, 13.878], [0.707, 5.04, 6.673], [7.784, 5.855, 10.234], [0.707, 1.94, 7.701], [3.837, 1.772, 14.585], [5.08, 1.998, 7.77], [3.589, 9.407, 9.944], [9.28, 4.534, 22.973], [5.837, 10.06, 20.754], [3.247, 6.818, 14.922], [4.029, 1.947, 24.079], [7.529, 1.948, 24.081], [2.192, 2.06, 20.261], [5.778, 5.896, 24.454], [2.267, 8.663, 19.271], [2.3, 10.049, 20.859], [5.659, 7.347, 20.202], [0.746, 10.196, 18.762], [9.335, 8.79, 19.147], [0.525, 8.67, 22.697], [9.281, 3.092, 24.503], [4.028, 8.67, 22.694], [4.085, 4.677, 19.001], [9.574, 2.124, 20.145], [4.033, 5.948, 22.495], [9.603, 9.61, 16.969], [7.78, 7.526, 18.626], [7.523, 8.668, 22.696], [9.273, 9.782, 22.98], [7.527, 5.95, 22.495], [9.274, 0.648, 24.453], [2.298, 4.786, 20.8], [0.518, 6.087, 20.399], [5.776, 9.786, 22.983], [7.533, 3.42, 22.687], [2.278, 3.089, 24.497], [0.587, 0.926, 20.443], [5.72, 2.039, 20.706], [5.705, 3.475, 19.236], [9.18, 4.857, 20.782], [0.529, 5.95, 22.494], [5.781, 4.536, 22.972], [5.777, 0.651, 24.46], [0.525, 7.193, 24.083], [9.337, 10.085, 20.782], [4.027, 7.194, 24.083], [4.066, 9.723, 18.932], [9.273, 8.338, 24.508], [5.756, 4.826, 20.903], [9.1, 3.775, 18.932], [2.305, 7.32, 20.765], [7.489, 6.361, 20.491], [0.527, 1.946, 24.077], [2.276, 5.894, 24.45], [4.031, 3.418, 22.685], [2.277, 0.647, 24.45], [0.525, 0.699, 22.494], [9.226, 7.405, 20.7], [7.502, 0.934, 20.346], [7.523, 7.194, 24.084], [9.178, 5.422, 17.535], [2.386, 3.554, 18.818], [2.276, 9.781, 22.978], [5.901, 8.783, 18.698], [3.973, 6.101, 20.381], [1.991, 8.62, 17.088], [3.31, 7.044, 18.461], [4.142, 2.17, 18.708], [7.32, 5.015, 19.018], [4.035, 0.699, 22.496], [2.276, 8.337, 24.506], [4.081, 0.83, 20.295], [0.768, 6.638, 16.262], [7.524, 0.7, 22.497], [0.529, 3.419, 22.683], [5.774, 8.341, 24.512], [2.28, 4.533, 22.972], [9.277, 5.896, 24.452], [5.779, 3.094, 24.498], [5.95, 3.46, 14.367], [2.587, 6.552, 16.684], [4.473, 1.054, 12.135], [1.055, 10.152, 16.689], [5.74, 7.053, 17.349], [8.117, 7.061, 12.881], [7.153, 3.064, 15.729], [7.844, 9.21, 15.908], [1.058, 2.374, 17.531], [2.571, 4.782, 17.01], [0.493, 7.579, 18.982], [7.46, 2.449, 18.986], [7.559, 10.025, 18.878], [9.031, 2.728, 16.925], [4.618, 0.541, 15.857], [3.42, 7.688, 12.296], [8.231, 7.181, 15.95], [0.421, 1.378, 15.33], [6.234, 4.17, 17.127], [0.561, 4.511, 19.065], [9.772, 5.761, 15.561], [5.933, 1.726, 16.428], [2.886, 0.397, 16.594], [5.915, 9.643, 16.714], [7.217, 5.934, 17.183], [0.159, 4.044, 15.404]]}, "run_times": ["melt and quench of 2 cells with the learned potential PET-MAD, 64 runs (170 atoms): 2,376 to 5,275 s each on 4 vCPUs (AMD EPYC, Intel Xeon).", "r²SCAN relaxation, 128 runs (170 atoms): 103 to 959 s each on 16 vCPUs (AMD EPYC, Intel Xeon).", "HSE06 single point, 4 runs (170 atoms): 453 to 756 s each on 16 vCPUs (AMD EPYC, Intel Xeon)."]}